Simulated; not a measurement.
{"formula": "Mg(BC4N4)2·6H2O", "space_group": "P-1", "property": "relaxed structure and formation energy", "method": {"name": "r²SCAN+rVV10", "program": "dft", "known_error": "On molecular and organic crystals with hydrogen in our tests, none with a Hubbard U, it put 14 formation energies 0.1 eV per atom below their measured enthalpies, and made volumes 5% too small, on average. Its competing phases and elements may have used any of our builds. Put on one zero, their energies agreed within 0.13 meV per atom in nine of ten, but about one magnetic run in fifty ended in another state."}, "notes": ["The hull is built from a list of measured and predicted phases of these elements, in the same method. Most of those were relaxed by a learned potential and then loosely by DFT, which in a few left the potential's cell as it was.", "The formation energy leaves out zero-point energy, which matters with so much hydrogen.", "The cohesive energy is relative to free atoms, and not to free molecules.", "A label such as B1 counts that element's sites, in the structure's order.", "Our list of phases has no other structure of this formula, so none was compared.", "In a crystal of molecules, the gap in r²SCAN+rVV10 was typically 35 to 45% narrower than by G₀W₀ in our tests."], "structure": {"cell": {"a": 8.902, "b": 9.528, "c": 11.377, "alpha": 82.89, "beta": 68.75, "gamma": 73.47}, "sites": [["Mg", "2i", 0.2185, 0.3525, 0.1681], ["B", "2i", 0.016, 0.0765, 0.7826], ["B", "2i", 0.487, 0.2826, 0.6083], ["C", "2i", 0.0807, 0.0753, 0.6336], ["C", "2i", 0.0806, 0.1961, 0.8221], ["C", "2i", 0.09, 0.9231, 0.8388], ["C", "2i", 0.1816, 0.8775, 0.1613], ["C", "2i", 0.3428, 0.7172, 0.5021], ["C", "2i", 0.3399, 0.3419, 0.5534], ["C", "2i", 0.4585, 0.3922, 0.7132], ["C", "2i", 0.4881, 0.1221, 0.6646], ["O", "2i", 0.0009, 0.4136, 0.1279], ["O", "2i", 0.1206, 0.1934, 0.2864], ["O", "2i", 0.1185, 0.5058, 0.3121], ["O", "2i", 0.3012, 0.5231, 0.0554], ["O", "2i", 0.3264, 0.2231, 0.0134], ["O", "2i", 0.4325, 0.2813, 0.2093], ["N", "2i", 0.1314, 0.0789, 0.525], ["N", "2i", 0.1307, 0.2822, 0.8483], ["N", "2i", 0.1462, 0.8117, 0.8791], ["N", "2i", 0.2203, 0.7143, 0.5833], ["N", "2i", 0.2336, 0.3898, 0.5133], ["N", "2i", 0.3247, 0.8361, 0.1187], ["N", "2i", 0.4354, 0.4752, 0.7874], ["N", "2i", 0.486, 0.0053, 0.7043], ["H", "2i", -0.0005, 0.2295, 0.3272], ["H", "2i", -0.0012, 0.5406, 0.3524], ["H", "2i", 0.06, 0.4848, 0.8767], ["H", "2i", 0.0676, 0.6484, 0.8752], ["H", "2i", 0.157, 0.1438, 0.3555], ["H", "2i", 0.1594, 0.4699, 0.3822], ["H", "2i", 0.2713, 0.2375, 0.9518], ["H", "2i", 0.3035, 0.6156, 0.0802], ["H", "2i", 0.3505, 0.5197, 0.964], ["H", "2i", 0.4466, 0.1967, 0.9677], ["H", "2i", 0.4762, 0.1819, 0.2375], ["H", "2i", 0.5036, 0.3416, 0.2089]], "relaxed_in": "r²SCAN+rVV10", "before_relaxation": {"source": "a measured one from the Crystallography Open Database", "space_group": "P-1", "cell": {"a": 9.008, "b": 9.751, "c": 11.589, "alpha": 82.03, "beta": 68.64, "gamma": 72.3}, "sites": [["Mg", "2i", 0.2189, 0.3552, 0.1743], ["B", "2i", 0.0191, 0.0726, 0.7868], ["B", "2i", 0.4891, 0.2823, 0.6138], ["C", "2i", 0.0778, 0.0795, 0.6399], ["C", "2i", 0.0833, 0.1862, 0.8292], ["C", "2i", 0.0968, 0.9153, 0.8348], ["C", "2i", 0.1786, 0.883, 0.1531], ["C", "2i", 0.341, 0.718, 0.4955], ["C", "2i", 0.3415, 0.3422, 0.5593], ["C", "2i", 0.4592, 0.3884, 0.7182], ["C", "2i", 0.4935, 0.1229, 0.669], ["O", "2i", 0.0001, 0.4212, 0.1369], ["O", "2i", 0.1233, 0.2016, 0.2922], ["O", "2i", 0.1234, 0.5044, 0.3145], ["O", "2i", 0.2994, 0.5207, 0.0592], ["O", "2i", 0.3269, 0.2275, 0.0234], ["O", "2i", 0.4328, 0.282, 0.2139], ["N", "2i", 0.123, 0.087, 0.5343], ["N", "2i", 0.1281, 0.269, 0.8582], ["N", "2i", 0.1522, 0.8024, 0.8682], ["N", "2i", 0.22, 0.7171, 0.5738], ["N", "2i", 0.2368, 0.3895, 0.5203], ["N", "2i", 0.3192, 0.845, 0.1081], ["N", "2i", 0.4359, 0.4667, 0.7914], ["N", "2i", 0.4949, 0.0087, 0.7071], ["H", "2i", 0.022, 0.2289, 0.3249], ["H", "2i", 0.028, 0.5349, 0.3473], ["H", "2i", 0.047, 0.495, 0.8727], ["H", "2i", 0.06, 0.6299, 0.8616], ["H", "2i", 0.157, 0.159, 0.3468], ["H", "2i", 0.162, 0.4743, 0.3709], ["H", "2i", 0.28, 0.2305, 0.9727], ["H", "2i", 0.3, 0.598, 0.0791], ["H", "2i", 0.335, 0.518, 0.9837], ["H", "2i", 0.425, 0.2001, 0.9894], ["H", "2i", 0.468, 0.196, 0.2354], ["H", "2i", 0.492, 0.3282, 0.2091]]}}, "values": {"formation_energy_eV_per_atom": -0.487, "energy_above_hull_meV_per_atom": 357, "cohesive_energy_eV_per_atom": 4.8, "band_gap_eV": 5.74, "gap_is_direct": true, "least_direct_gap_eV": 5.74, "density_g_per_cm3": 1.4, "volume_Å3_per_atom": 11.65, "magnetic_order": "none", "dimensions_of_bonding": 0, "is_polar": false, "nearest_neighbours_Å": {"O–H": 0.96, "C–N": 1.15, "B–C": 1.58, "Mg–O": 2.03}, "neighbours": {"Mg": "6 O at 2.03 to 2.10 Å [MgO₆ octahedron, angles 84 to 94°]", "B1 and B2": "4 C at 1.58 to 1.59 Å", "C1, C2, C3, C4, C5, C6, C7 and C8": "1 N at 1.15 Å and 1 B at 1.58 to 1.59 Å (N–C–B 176 to 179°)", "O1, O2, O3, O4, O5 and O6": "2 H at 0.96 to 0.98 Å (103 to 109° apart) and 1 Mg at 2.03 to 2.10 Å", "N1, N2, N3, N4, N5, N6, N7 and N8": "1 C at 1.15 Å", "H1, H3, H4, H5, H6, H7, H9, H10, H11 and H12": "1 O at 0.97 to 0.98 Å, facing 1 N at 1.80 to 1.98 Å (O–H···N 156 to 176°)", "H2": "1 O at 0.97 Å, facing 1 N at 2.06 Å (O–H···N 162°)", "H8": "1 O at 0.96 Å, facing 1 N at 2.27 Å (O–H···N 174°)"}, "lowest_mixture_of_other_formulas": [{"formula": "C3H6N6", "space_group": "P2_1/c", "share_of_atoms": 0.446, "formation_energy_eV_per_atom": -0.23}, {"formula": "NH4CH2O2N", "space_group": "Ibam", "share_of_atoms": 0.149, "formation_energy_eV_per_atom": -0.731, "structure_is_from": "the Materials Project"}, {"formula": "NH4B3O5", "space_group": "C2/c", "share_of_atoms": 0.141, "formation_energy_eV_per_atom": -1.793, "structure_is_from": "the Materials Project"}, {"formula": "Mg2[B2O4(OH)](OH)", "space_group": "P2_1/c", "share_of_atoms": 0.13, "formation_energy_eV_per_atom": -2.466, "structure_is_from": "the Materials Project"}, {"formula": "C", "share_of_atoms": 0.108}, {"formula": "MgCO3", "space_group": "R-3c", "share_of_atoms": 0.027, "formation_energy_eV_per_atom": -2.26, "structure_is_from": "the Materials Project"}], "energy_above_that_mixture_meV_per_atom": 357}, "measured": ["Measured at 150 K: a = 9.008 Å, b = 9.751 Å, c = 11.589 Å, α = 82.03°, β = 68.64° and γ = 72.30° (Nitschke et al., Dalton transactions, 2014; COD 7029828). The relaxed volume is 4.5% smaller. In the measured cell, the relaxed fractional coordinates put every atom but H within 0.17 Å of its measured place, and every H within 0.30 Å. A measured place of H is often rough, above all where it was found with X-rays, which hardly see H and put it too near the atom that it is bonded to."], "notes_on_the_results": {"notes": ["DFT reaches this structure both by itself and after a learned potential has taken the relaxation's first steps. No distortion of lower symmetry was looked for, except any that an order of spins or orbitals brings, so the crystal may be unstable against one.", "The strongest bonds, judged by their lengths, form separate MgO₆H₁₂ and BC₄N₄ groups, and the shortest contact between those is N–H at 1.80 Å. Between atoms other than H it is O–N at 2.77 Å.", "The formation energy is relative to hcp Mg, α-rhombohedral B, graphite, O₂ molecules, N₂ molecules and H₂ molecules.", "No moments survive from a start with parallel spins.", "The band gap is direct, at the zone-boundary point k = (0, 0, 0.5). The conduction bands are as low at the zone-boundary point k = (0.5, 0.5, 0), to within 0.01 eV. Here k is in the reciprocal axes of the conventional cell."]}, "run_times": {"relaxation_and_ground_state": ["The learned potential PET-MAD, first guess at the structure, which DFT may not use (74 atoms): 53 s on 4 vCPUs (AMD EPYC).", "r²SCAN+rVV10 single point, 2 runs (74 atoms, 12 k-points, spin-polarised): 11 s each on 16 vCPUs (AMD EPYC).", "r²SCAN+rVV10 relaxation, 4 runs (74 atoms): from 11 s (12 k-points, 5 steps) to 28 s (12 k-points, 9 steps) on 16 vCPUs (AMD EPYC), summing to 82 s.", "r²SCAN+rVV10 single point with band energies, 2 runs (74 atoms, 12 k-points): 39 s (bands at 96 k-points) and 58 s (bands at 67 k-points) on 16 vCPUs.", "Together these used 57 vCPU-minutes."]}}